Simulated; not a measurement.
{"formula": "Y3Ir2Ga", "space_group": "P4/mmm", "property": "electric field gradients and quadrupole couplings", "method": {"name": "r²SCAN", "program": "dft", "known_error": "These runs use's own PAW data, which differ from the ground state's."}, "notes": ["The gradients are for atoms at rest. Vzz is the tensor's principal value of largest size. A coupling is the size of eQVzz/h, for the isotope's tabulated quadrupole moment Q (Stone, IAEA, INDC(NDS)-0833, 2021). A site's number counts its element's sites in the structure's order.", "Spin–orbit coupling is left out, which can move the gradients at and beside Ir. In our tests it moved some heavy elements' by next to nothing, and Bi's in Bi₂Se₃ by over half."], "caution": "Some of these results are doubtful; see the notes after them.", "values": {"sites": {"Y1": {"Vzz_1e21_V_per_m2": 1.62, "asymmetry": 0.0}, "Y2": {"Vzz_1e21_V_per_m2": 0.86, "asymmetry": 0.0}, "Ir": {"Vzz_1e21_V_per_m2": -4.98, "asymmetry": 0.0, "Vzz_axis": "along c", "isotope": "191Ir", "quadrupole_coupling_size_MHz": 98.2, "highest_NQR_line_MHz": 49.1}, "Ga": {"Vzz_1e21_V_per_m2": 1.67, "asymmetry": 0.0, "isotope": "69Ga", "quadrupole_coupling_size_MHz": 6.91, "highest_NQR_line_MHz": 3.45}}}, "structure": {"cell": {"a": 3.479, "c": 10.351}, "sites": [["Y", "1a", 0, 0, 0], ["Y", "2g", 0, 0, 0.321], ["Ir", "2h", 0.5, 0.5, 0.1647], ["Ga", "1d", 0.5, 0.5, 0.5]], "relaxed_in": "r²SCAN", "starting_structure": "a guess, made by putting other elements into a known structure and scaling its cell"}, "ground_state": {"method": "r²SCAN", "program": "dft", "energy_above_hull_meV_per_atom": 79, "magnetic_order": "none"}, "notes_on_the_results": {"notes": ["By Löwdin's projections in the DFT code, Ir's d orbitals hold 8.13 electrons, and dxy + dx²−y² − (dxz + dyz)/2 − dz² is +0.02, with z along the axis of Vzz. These counts move charge from anions to cations, so they compare only between sites with like neighbours, and to about 0.03 electron. A positive imbalance makes Vzz more positive, but uneven p orbitals, which aren't counted, often outweigh it.", "The gradient at Ir is less sure than the known error says.", "At Y1, Y2 and Ga, a coarser mesh of k-points may change the gradient by up to a quarter, or by 0.04 × 10²¹ V/m² where it is small.", "The remaining notes are on the crystal's structure and ground state.", "The crystal's relaxation moved far from the starting structure."]}, "run_times": {"this_property": ["r²SCAN single point with electric field gradients (6 atoms, 3,240 k-points): 83 s on 4 vCPUs (Intel Xeon).", "r²SCAN single point with electric field gradients on a coarser k-mesh as a check (6 atoms, 1,452 k-points): 26 s on 4 vCPUs (Intel Xeon).", "r²SCAN single point (6 atoms, 726 k-points): 14 s on 4 vCPUs (AMD EPYC).", "Together these used 8.2 vCPU-minutes."]}}